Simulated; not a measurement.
{"formula": "C16H32N6NiO14", "space_group": "P-1", "property": "orbital make-up of the electronic states", "method": {"name": "r²SCAN+rVV10, with Löwdin's projections of the states", "program": "our DFT code", "known_error": "In our tests on 61 crystals, our DFT code and VASP agreed within 0.05 eV on a centre and 1 point on a share nine times in ten, but another choice of orbitals often changes a share by 10 to 60% of itself, and typically moves a centre by 0.1 eV, or by 0.3 for an early metal's d and 0.7 for a metal's p."}, "notes": ["Our DFT code projects the states on free atoms' orbitals, made orthogonal by Löwdin's method, and our own script averages over energy, so counts and shares are approximate.", "A shell's centre is the mean energy of the middle 80% of its filled states, over all its element's atoms, and its marks are the means around their 10% and 90% points. Its count includes its share of the bonds, so a formally empty shell has one too.", "Energies are from the valence-band top, and states are counted down to −12 eV. A shell may have gaps between its marks, so its centre is a mean and needn't be a level. Weight in a distant band can pull a mark far out, and the centre too.", "The shares of the highest filled and the lowest empty state are means over any states that are degenerate with them. Those within 0.3 eV can differ, since a flatter band nearby can outweigh that state.", "The rest of the states lies in shells that aren't named, such as most elements' outer s, or in no orbital, as between the atoms. Most metals' empty p shells aren't projected on, so their neighbours' counts and shares take in part of that weight.", "The remaining notes are on the crystal's structure and ground state.", "Without a U, the gap in r²SCAN+rVV10 of a compound with moments on an open d shell can be several times too narrow.", "r²SCAN+rVV10 can choose the wrong magnetic order, or give one to a crystal that really has none."], "caution": "Some of these results are doubtful; see the notes after them.", "values": {"filled_shells": {"N 2p": {"electrons_per_atom": 3.1, "centre_eV": -5.26, "lower_mark_eV": -10.4, "upper_mark_eV": -1.5}, "H 1s": {"electrons_per_atom": 0.5, "centre_eV": -6.69, "lower_mark_eV": -9.0, "upper_mark_eV": -3.7}, "Ni 3d": {"electrons_per_atom": 8.2, "centre_eV": -1.2, "lower_mark_eV": -4.3, "upper_mark_eV": -0.2}, "C 2p": {"electrons_per_atom": 2.7, "centre_eV": -5.27, "lower_mark_eV": -9.9, "upper_mark_eV": -1.2}, "O 2p": {"electrons_per_atom": 4.9, "centre_eV": -4.2, "lower_mark_eV": -8.1, "upper_mark_eV": -1.5}}, "shares_within_0.3_eV_of_the_valence_band_top_percent": {"Ni 3d": 65, "N 2p": 12, "O 2p": 11, "C 2p": 7, "H 1s": 1, "the rest": 4}, "shares_within_0.3_eV_of_the_conduction_band_bottom_percent": {"N 2p": 51, "C 2p": 43, "H 1s": 1, "O 2p": 1, "Ni 3d": 1, "the rest": 3}, "shares_of_the_highest_filled_state_percent": {"Ni 3d": 45, "N 2p": 21, "O 2p": 18, "C 2p": 3, "H 1s": 1, "the rest": 11}, "shares_of_the_lowest_empty_state_percent": {"N 2p": 50, "C 2p": 45, "H 1s": 1, "O 2p": 1, "the rest": 4}, "other_spins_edge_below_the_valence_band_top_eV": 0.11, "other_spins_edge_above_the_conduction_band_bottom_eV": 0.01, "top_and_bottom_have_opposite_spins": false}, "structure": {"cell": {"a": 7.442, "b": 8.696, "c": 9.721, "alpha": 108.58, "beta": 96.26, "gamma": 96.19}, "sites": [["N", "2i", 0.0184, 0.1295, 0.3197], ["N", "2i", 0.0626, 0.1686, 0.2074], ["N", "2i", 0.0848, 0.2559, 0.4419], ["H", "2i", 0.0363, 0.3688, 0.6539], ["H", "2i", 0.0563, 0.8421, 0.4267], ["H", "2i", 0.1422, 0.7344, 0.0121], ["H", "2i", 0.2032, 0.8793, 0.1629], ["H", "2i", 0.2189, 0.3805, 0.062], ["H", "2i", 0.2573, 0.1366, 0.8892], ["H", "2i", 0.242, 0.4762, 0.8629], ["H", "2i", 0.2816, 0.5799, 0.6144], ["H", "2i", 0.3137, 0.9693, 0.8996], ["H", "2i", 0.3198, 0.6477, 0.8515], ["H", "2i", 0.3355, 0.0313, 0.402], ["H", "2i", 0.3894, 0.6545, 0.2121], ["H", "2i", 0.4187, 0.7519, 0.4815], ["H", "2i", 0.4955, 0.9468, 0.3373], ["H", "2i", 0.445, 0.149, 0.0908], ["H", "2i", 0.5043, 0.8702, 0.7597], ["Ni", "1a", 0, 0, 0], ["C", "2i", 0.0625, 0.2496, 0.5858], ["C", "2i", 0.1602, 0.3237, 0.2558], ["C", "2i", 0.1766, 0.3812, 0.4094], ["C", "2i", 0.2269, 0.1996, 0.661], ["C", "2i", 0.2351, 0.4219, 0.1806], ["C", "2i", 0.2692, 0.536, 0.4958], ["C", "2i", 0.3281, 0.5747, 0.2655], ["C", "2i", 0.3451, 0.6305, 0.4204], ["O", "2i", 0.1019, 0.83, 0.0815], ["O", "2i", 0.2585, 0.0663, 0.9523], ["O", "2i", 0.2649, 0.2655, 0.7978], ["O", "2i", 0.2209, 0.5898, 0.8819], ["O", "2i", 0.3086, 0.0935, 0.5827], ["O", "2i", 0.385, 0.9907, 0.3093], ["O", "2i", 0.4501, 0.8266, 0.8304]], "relaxed_in": "r²SCAN+rVV10", "starting_structure": "a measured one from the Crystallography Open Database"}, "ground_state": {"method": "r²SCAN+rVV10", "program": "our DFT code", "energy_above_hull_meV_per_atom": 151, "magnetic_order": "ferromagnetic", "kind_of_order_is_decided_in_this_method": false}, "notes_on_the_results": {"notes": ["What a shell has below the lowest energy that is counted, as in the 2s bands of N, O and F, is left out, so its count can be short. That limit may run through a band here, so the marks and centres of N 2p may depend on it.", "The remaining notes are on the crystal's structure and ground state.", "Its volume ends 7% smaller than in the measured structure from which it began. The calculation leaves out thermal and zero-point expansion.", "The magnetic order is undecided, since the lowest states are too close to rank with confidence. The spins lie 7.4 Å or more apart and hardly couple, so they would be paramagnetic at all but the lowest temperatures."]}, "run_times": {"this_property": ["Our DFT code, r²SCAN+rVV10 single point with density of states (69 atoms, 36 k-points, 336-point k-mesh for the density of states, spin-polarised): 9.3 min on 16 vCPUs (AMD EPYC)."]}}